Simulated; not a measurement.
{"formula": "Ti(N3)Cl3", "space_group": "P-1", "property": "band gap", "method": {"name": "HSE06, without phonons or spin–orbit coupling, but for the values that name the coupling", "program": "dft", "known_error": "We have no test on such crystals, and in our tests on other compounds of early transition metals HSE06 was usually wider than the measured gap, mostly an edge of absorption, by 0.4 to 1.0 eV."}, "notes": ["HSE06's band edges were sought on its k-mesh, at points where the ground state's bands lie at or near their edges, and where its own levels pointed to a narrower gap. So a place that symmetry doesn't fix is usually taken from those bands, and is only rough.", "Coordinates of k are in the reciprocal axes of the conventional cell.", "The remaining notes are on the crystal's structure and ground state.", "r²SCAN makes azides too stable beside N₂. So an azide can seem stable though the real one would release energy by giving off N₂."], "values": {"band_gap_eV": 3.55, "gap_type": "indirect", "valence_top_at": "near k = (0.03, 0.31, 0.49)", "conduction_bottom_at": "Γ", "least_direct_gap_eV": 3.62, "least_direct_gap_at": "near k = (0.11, 0.32, −0.22)", "band_gap_with_spin_orbit_eV": 3.55}, "structure": {"cell": {"a": 5.783, "b": 6.569, "c": 7.461, "alpha": 87.66, "beta": 82.78, "gamma": 79.11}, "sites": [["Ti", "2i", 0.2184, 0.4309, 0.1362], ["N", "2i", 0.1102, 0.3852, 0.8783], ["N", "2i", 0.2136, 0.2529, 0.7697], ["N", "2i", 0.3107, 0.1323, 0.6702], ["Cl", "2i", 0.1189, 0.1445, 0.2554], ["Cl", "2i", 0.2617, 0.583, 0.3857], ["Cl", "2i", 0.3922, 0.7351, 0.9621]], "relaxed_in": "r²SCAN+rVV10", "starting_structure": "a measured one from the Crystallography Open Database"}, "ground_state": {"method": "r²SCAN+rVV10", "program": "dft", "energy_above_hull_meV_per_atom": 268, "band_gap_eV": 2.57, "magnetic_order": "none"}, "notes_on_the_results": {"notes": ["Spin–orbit coupling doesn't change the gap in r²SCAN on this structure, and so is taken not to change HSE06's."]}, "run_times": {"this_property": ["HSE06 single point with band energies (14 atoms, 40 k-points, bands at 7 k-points): 30 s on 16 vCPUs (AMD EPYC).", "r²SCAN single point (14 atoms, 40 k-points): 8 s on 4 vCPUs (AMD EPYC).", "r²SCAN single point (14 atoms, 160 k-points): 12 s on 16 vCPUs (AMD EPYC).", "r²SCAN single point with band energies, 2 runs (14 atoms, 40 k-points): 7 s (bands at 60 k-points) and 12 s (bands at 155 k-points) on 16 vCPUs (AMD EPYC).", "r²SCAN single point with band energies (14 atoms, 40 k-points, bands at 15 k-points): 13 s on 4 vCPUs (AMD EPYC).", "r²SCAN+SOC single point with band energies (14 atoms, 40 k-points, with a search for the band edges over many further k-points): 12 s on 16 vCPUs (AMD EPYC).", "Together these used 21 vCPU-minutes.", "Of these, the runs added for a study of the band edges with spin–orbit coupling (methods run: r²SCAN, r²SCAN+SOC) used 13 vCPU-minutes.", "A calculation may also rest on runs that weren't added for it."]}}